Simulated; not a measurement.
{"fragment": "CCCHO", "formula": "C3HO", "face": "Mo(111)", "about": "Part of a network of reactions for the thermal atomic layer deposition of Mo on itself. The slab was cut from the crystal at rev-vdW-DF2's lattice (a = 3.149 Å), and is 9.7 Å thick, with its lowest 50% of atoms held. In rev-vdW-DF2 its surface energy is 8% above that of the lowest face that was tried, (110). In rev-vdW-DF2's tests of this slab with Cl, CO and an adatom, a finer k-mesh than the energies' moved an energy of adsorption by up to 0.03 eV (1.5%), a wider cell (where the site was the same) by 0.010 eV (0.6%), and more held layers by 0.06 eV (3.7%), where the percentages are of those energies' mean size.", "method": "Plane-wave PAW DFT. rev-vdW-DF2 made the structures and vibrations, from starts that learned potentials proposed, and r²SCAN+rVV10, optB88-vdW and RPBE are single points on those structures. optB88-vdW is close kin to rev-vdW-DF2, so their agreement shows little, and RPBE has no dispersion, so it binds large fragments too weakly. A star marks what is adsorbed. Each fragment is alone in its cell on a clean face, where a film that grows is crowded and rough. Energies are electronic, with no zero-point energy unless they say so. The slab is Mo84, with its lowest 42 atoms held, in a cell of 1.20 nm² by 25 Å, with a dipole correction. Its k-mesh is 2×2 shifted for structures and 3×3 shifted for energies, which are extrapolated from a Gaussian smearing of 0.2 eV. Each energy had a search for lower electronic states. rev-vdW-DF2's also tested for a magnet, and the other methods have spin only where it found one. Free molecules and solids were relaxed in rev-vdW-DF2 too, in cells and meshes of their own, and each method has one cutoff for them and the slab. Atoms count as bonded within 1.22 times the sum of their covalent radii plus 0.1 Å, and hollows of different stacking aren't told apart. Wavenumbers are with the slab held still, so by the reduced mass the stretch of a bond to one of its atoms is too low, by up to about half where that atom is much the lighter.", "search": "The learned potential PET-MAD relaxed 112 starts, which were made by docking it at random sites. It then tried 64 changes to the lowest. Another learned potential relaxed 144 more starts. DFT relaxed 4 of the proposed structures.", "known_errors": ["Against 9 binding energies of H, O and small molecules on Ru, Rh and Ir, derived from measurements, the mean absolute error was 0.33 eV (29% of the mean size) in rev-vdW-DF2, 0.49 (43%) in r²SCAN+rVV10, 0.33 (29%) in optB88-vdW and 0.29 (25%) in RPBE. In rev-vdW-DF2, all of them were too strong. RPBE's error is mostly that of NH₃ and two alkanes, which it binds too weakly or not at all. In rev-vdW-DF2, 7 differences between them of over 0.2 eV (0.61 on average) were 25% off, and 100% had the right sign. So rev-vdW-DF2 missed our pass mark (0.2 eV and 25%, with differences under 50% off and 85% right in sign). Trends between faces are barely tested. No measured case had a halogen, a precursor or a large ligand, or was on Mo or a compound.", "A random 75 early fragments were searched again, about three times as hard and from another seed. In rev-vdW-DF2 that found a state over 0.1 eV lower (3% of a mean formation energy) in 6 of them, by at most 0.8 eV. The larger ones among them had had about 50 to 65 starts on PET-MAD, where later ones have 112."], "first_starts_that_became_something_else_on_PET-MAD": {"CCCO* + H*": 1}, "formation_energy_eV": {"reaction": "3 CH4(g) + H2O(g) → CCCHO* + 6.5 H2(g)", "rev-vdW-DF2": 2.17, "r²SCAN+rVV10": 2.47, "optB88-vdW": 2.28, "RPBE": 3.63, "range": "1.46 eV, 55% of their mean size (0.30 eV without RPBE)", "signs": "agree"}, "in_rev-vdW-DF2": {"bonded": "C to 4 Mo (×2); C to 1 Mo; O to 2 Mo", "bonds_to_the_slab_Å": {"C1–Mo(s)": [2.07, 2.15, 2.19, 2.19], "C2–Mo(s)": [2.36, 2.38, 2.39, 2.46], "C3–Mo(s)": [2.16], "O5–Mo(s)": [2.13, 2.14]}, "own_bonds_Å": {"C1–C2": 1.45, "C2–C3": 1.49, "C3–H4": 1.1, "C3–O5": 1.44}, "bader_charge_e": -2.28, "bader_charges_e": {"C1": -0.93, "C2": -0.54, "C3": 0.19, "H4": 0.05, "O5": -1.06}, "work_function_eV": {"clean": 4.27, "with_it": 4.26}, "d_band_centre_of_the_bonded_atoms_when_clean_eV": -0.17, "largest_move_of_a_slab_atom_Å": 0.18, "wavenumbers_cm-1": "209 293 310 360 406 452 494 533 659 723 863 920 1103 1188 2972", "poses_and_their_eV_above_it_on_the_structures_mesh": [["C to 4 Mo (×2); C to 1 Mo; O to 2 Mo", 0.0], ["C to 4 Mo; C to 3 Mo; C to 1 Mo; O to 2 Mo", 0.24], ["C to 4 Mo; C to 3 Mo; C to 2 Mo; O to 1 Mo", 0.25], ["C to 4 Mo (×2); C to 1 Mo; O to 1 Mo", 0.27]], "structure_Å": "C1 0.00 0.00 0.39; C2 1.23 -0.68 0.76; C3 2.14 0.22 1.52; H4 2.39 0.01 2.57; O5 1.84 1.60 1.30; Mo(s) 1.05 -0.11 -1.53; Mo(s) -1.70 0.40 -0.72; Mo(s) 0.17 2.17 0.10; Mo(s) -0.61 -2.04 0.07; Mo(s) 1.87 -2.60 -0.63; Mo(s) 3.49 -0.61 0.04; Mo(s) 2.74 1.92 -0.61"}, "run_times": ["a search for a fragment's poses with the learned potential PET-MAD (89 atoms): 378 s on 16 vCPUs (AMD EPYC).", "relaxations with a learned potential, and not DFT (89 atoms): 15 s on one shared H100.", "rev-vdW-DF2 relaxation of a slab, 5 runs (84 to 89 atoms): 71 to 461 s each on 16 vCPUs (AMD EPYC, Intel Xeon).", "rev-vdW-DF2 single point on a slab, with a search for lower electronic states, 3 runs (84 to 89 atoms): 55 to 1,382 s each on 16 vCPUs (AMD EPYC, Intel Xeon).", "r²SCAN+rVV10 single point on a slab, with a search for lower electronic states, 2 runs (84 to 89 atoms): 183 to 237 s each on 16 vCPUs (AMD EPYC).", "optB88-vdW single point on a slab, with a search for lower electronic states, 2 runs (84 to 89 atoms): 81 to 112 s each on 16 vCPUs (AMD EPYC, Intel Xeon).", "RPBE single point on a slab, with a search for lower electronic states, 2 runs (84 to 89 atoms): 132 to 168 s each on 16 vCPUs (Intel Xeon).", "rev-vdW-DF2 force constants of an adsorbate by finite differences in the DFT code (89 atoms): 1,037 s on 16 vCPUs (Intel Xeon)."]}